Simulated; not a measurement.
{"formula": "Hg(CF3SO3)2·2H2O", "space_group": "P-1", "property": "Bader charges", "method": {"name": "r²SCAN+rVV10, with Bader's analysis of the density", "program": "our DFT code", "known_error": "In our tests on over 100 crystals, our DFT code's and VASP's mean charges of an element differed by 0.01 e in the median, and by about 0.3 e at most, in perchlorates, where our DFT code's match a calculation with all the electrons."}, "notes": ["Sites are numbered by element in the order of the structure's list, and are given only where an element's atoms differ by 0.05 e or more.", "A Bader charge is not an oxidation state: in a salt it's usually smaller, and in an alloy it also counts how the atoms share the space.", "Our own script averages the atoms' charges, and gives any maximum of the density on a bond between two like atoms of a non-metal or metalloid to those atoms.", "The values leave out spin–orbit coupling.", "The remaining notes are on the crystal's structure and ground state.", "In a crystal of molecules, the gap in r²SCAN+rVV10 was typically 35 to 45% narrower than by G₀W₀ in our tests."], "caution": "The crystal's structure or ground state is in some doubt; see the notes after the results.", "values": {"mean_charges_e": {"Hg": 1.27, "H": 0.66, "C": 1.88, "S": 3.45, "O": -1.32, "F": -0.66}, "charges_of_unlike_sites_e": {"O1": -1.38, "O2": -1.37, "O3": -1.16, "O4": -1.39, "O5": -1.39, "O6": -1.38, "O7": -1.15, "O8": -1.37}, "mean_basin_volumes_Å3": {"Hg": 18.9, "H": 1.6, "C": 3.2, "S": 4.9, "O": 16.6, "F": 14.8}}, "structure": {"cell": {"a": 7.854, "b": 7.928, "c": 8.995, "alpha": 99.53, "beta": 99.91, "gamma": 96.47}, "sites": [["Hg", "2i", 0.2121, 0.2291, 0.0094], ["H", "2i", 0.0724, 0.4426, 0.8348], ["H", "2i", 0.0595, 0.731, 0.194], ["H", "2i", 0.324, 0.0255, 0.201], ["H", "2i", 0.4898, 0.1458, 0.179], ["C", "2i", 0.0699, 0.7765, 0.5828], ["C", "2i", 0.4831, 0.6206, 0.3365], ["S", "2i", 0.1087, 0.8023, 0.7941], ["S", "2i", 0.3994, 0.7042, 0.1629], ["O", "2i", 0.0117, 0.6459, 0.823], ["O", "2i", 0.0287, 0.955, 0.8423], ["O", "2i", 0.0657, 0.316, 0.8204], ["O", "2i", 0.268, 0.8105, 0.2085], ["O", "2i", 0.2958, 0.8217, 0.8438], ["O", "2i", 0.3276, 0.5504, 0.0485], ["O", "2i", 0.3683, 0.1449, 0.1934], ["O", "2i", 0.4497, 0.1899, 0.8633], ["F", "2i", 0.1342, 0.6381, 0.5229], ["F", "2i", 0.1006, 0.2424, 0.4722], ["F", "2i", 0.1492, 0.9155, 0.544], ["F", "2i", 0.359, 0.507, 0.3638], ["F", "2i", 0.381, 0.4596, 0.6871], ["F", "2i", 0.4681, 0.251, 0.5429]], "relaxed_in": "r²SCAN+rVV10", "starting_structure": "a measured one from the Crystallography Open Database"}, "ground_state": {"method": "r²SCAN+rVV10", "program": "our DFT code", "energy_above_hull_meV_per_atom": 135, "magnetic_order": "none"}, "notes_on_the_results": {"notes": ["The basins leave out 2% of the cell, where the density is under 0.001 electrons per bohr³.", "The remaining notes are on the crystal's structure and ground state.", "The crystal's relaxation moved far from the starting structure.", "Its volume ends 10% smaller and its cell's c ends 9% shorter than in the measured structure from which it began. The calculation leaves out thermal and zero-point expansion."]}, "run_times": {"this_property": ["Our DFT code, r²SCAN+rVV10 single point with Bader charges (46 atoms, 96 k-points): 70 s on 16 vCPUs (Intel Xeon)."]}}